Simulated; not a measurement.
{"material": "amorphous Sb₅S₄₈Te₄₇", "nominal_atomic_percent": {"S": 48.0, "Sb": 5.0, "Te": 47.0}, "how_its_cells_were_made": "A learned potential (a NEP) cooled 6 melts of about 99 atoms (starting temperature 1200 K) at 0.7 K/ps, under 0.3 GPa, and another, PET-MAD, annealed them. VASP, in r²SCAN+rVV10 without spin, then relaxed each glass's atoms and volume at 0 K. The melts were cooled under a load, which was chosen to bring six trial glasses near their measured densities. So fast a quench leaves more disorder than a real glass has, and the composition may really crystallise or unmix.", "cells": 6, "density": {"method": "The volume that VASP's r²SCAN+rVV10 gave after the learned potential's quench.", "known_error": "It was about 4% under the measured density in 32 chalcogenide glasses and films.", "g_per_cm3": 4.41}, "thermal_conductivity": {"method": "Calculated by the harmonic theory of Allen and Feldman, in r²SCAN+rVV10 without spin, by our plane-wave PAW DFT code. That relaxed each cell's atoms again at its volume, to 0.003 eV/Å, and found its force constants by perturbation theory, at 300 eV and Γ. They were interpolated to 4×4×4 wavevectors, with the long-ranged forces of the Born charges. Those forces are left out in cells 1, 3, 4 and 5, where the filled and empty levels at that k-point, which may be a defect's, lie within 0.5 eV, and the levels there are smeared by 0.05 eV. A mode's diffusivity sums its couplings to the others by the heat flux, and we gave that sum's delta function a Gaussian's standard deviation of 0.37 to 0.38 meV, which is four spacings of the lower half of the modes. The modes have Bose–Einstein statistics, and the structure is frozen at every temperature. Anharmonicity, the long free paths of sound waves, any electrons' heat and a film's interfaces are left out.", "known_error": "It usually reads low, and it failed its check on changes. For about 35 chalcogenide glasses and films at room temperature, it gave a median of about 0.75 of the measured value, and 0.6 to 1.15 for eight in ten. Most bulk selenides read about 0.7, as did Ge₂Sb₂Te₅, the best-measured film, while one laboratory's films and two Te-rich glasses mostly read high. It followed the changes among bulk Ge–Ga–Se glasses, but among like tellurides it did worse than assuming none. Other temperatures are unchecked, and many such glasses soften or crystallise below 600 K.", "numerical_tests": "In tests on about ten chalcogenide cells, another k-point moved the value at 300 K by up to 4%, and the recommended 500 eV by about 1% at most. Leaving out the Born charges' forces lowered it by 2 to 6%. VASP's force constants, with our own sum, gave 7% more in one cell. Twice the atoms moved GeSe₂'s by −1 ± 3%.", "cautions": ["Some of these results are doubtful; see the notes after them."], "at_300_k_w_per_m_k": 0.147, "its_standard_error_over_the_cells": 0.003, "by_cell_at_300_k_w_per_m_k": {"1": 0.145, "2": 0.154, "3": 0.147, "4": 0.153, "5": 0.149, "6": 0.135}, "thermal_diffusivity_at_300_k_mm2_per_s": 0.116, "by_temperature_w_per_m_k": {"100 K": 0.136, "150 K": 0.142, "200 K": 0.145, "250 K": 0.146, "300 K": 0.147, "400 K": 0.148, "500 K": 0.148, "600 K": 0.149}, "notes_on_the_results": {"cautions": ["In cells 3, 4, 5 and 6, some interpolated modes away from Γ are imaginary, and are left out.", "In cell 5, halving or doubling the Gaussian changes the value at 100 K by 11%."]}}, "minimum_thermal_conductivity": {"method": "Cahill and Pohl's formula, for comparison, with the speeds of sound from Voigt's averages of VASP's r²SCAN+rVV10 elastic constants. For those a learned potential proposed how the ions follow a strain.", "known_error": "It reads high. For about 35 chalcogenides, the value at 300 K was a median 1.3 times the measured one, and 1.1 to 2.1 for eight in ten. Such cells' Young's moduli average about 14% under the measured ones, so the speeds are probably a little low.", "longitudinal_and_transverse_speeds_km_per_s": [2.32, 1.23], "at_300_k_w_per_m_k": 0.27, "at_high_temperature_w_per_m_k": 0.27}, "thermodynamics": {"method": "Our harmonic sums over the same r²SCAN+rVV10 modes of our DFT code, at constant volume.", "known_error": "They weren't checked against measurements. They leave out anharmonicity, expansion, the glass transition and the configurational entropy.", "heat_capacity_j_per_g_k": {"100 K": 0.213, "150 K": 0.25, "200 K": 0.269, "250 K": 0.28, "300 K": 0.287, "400 K": 0.295, "500 K": 0.299, "600 K": 0.301}, "vibrational_entropy_at_300_k_j_per_k_and_mole_of_atoms": 42.1, "zero_point_energy_mev_per_atom": 27.7}, "vibrations": {"method": "Our sums over the same harmonic r²SCAN+rVV10 modes and Allen–Feldman diffusivities of our DFT code, with the cells pooled. A participation ratio is 1 where all atoms share a mode's energy equally.", "known_error": "They weren't checked against measurements. In four cells of various glasses, VASP's wavenumbers agreed within about 5 cm⁻¹ (root mean square). So small a cell describes the lowest band poorly, and overstates a localised mode's participation ratio.", "columns": ["per cent of the modes", "their mean diffusivity in mm²/s", "per cent of the conductivity at 300 K", "their mean participation ratio at Γ", "per cent of the infrared intensity at Γ, by the Born charges of cells 2 and 6"], "by_wavenumber_per_cm": {"0 to 50": [19.1, 0.294, 51.4, 0.38, 4.6], "50 to 100": [25.8, 0.14, 32.8, 0.37, 11.7], "100 to 150": [17.7, 0.066, 10.4, 0.24, 18.3], "150 to 200": [11.4, 0.033, 3.2, 0.13, 15.2], "200 to 250": [4.6, 0.013, 0.5, 0.05, 9.7], "250 to 300": [8.6, 0.016, 1.1, 0.06, 20.0], "300 to 350": [6.8, 0.011, 0.6, 0.05, 10.8], "350 to 400": [1.6, 0.003, 0.0, 0.02, 6.2], "400 to 450": [1.3, 0.0, 0.0, 0.02, 1.2], "450 to 500": [2.4, 0.001, 0.0, 0.02, 0.6], "500 to 550": [0.7, 0.0, 0.0, 0.02, 0.5], "550 to 600": [0.1, 0.002, 0.0, 0.02, 1.2]}}, "run_times": ["r²SCAN+rVV10 relaxation, perturbation theory and Allen–Feldman sums in our DFT code, 4 runs (97 to 101 atoms): 646 to 1,189 s each on 16 vCPUs (AMD EPYC).", "r²SCAN+rVV10 relaxation, perturbation theory with a field and Allen–Feldman sums in our DFT code, 2 runs (101 atoms): 823 to 901 s each on 16 vCPUs (AMD EPYC)."]}